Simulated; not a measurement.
{"formula": "Ba2Cu6GaAl", "space_group": "R-3m", "property": "relaxed structure and formation energy", "method": {"name": "r²SCAN", "program": "dft", "known_error": "On alloys and other crystals with few anions or none in our tests, it missed measured formation enthalpies by 0.05 eV per atom and volumes by 1.5% on average. Its competing phases and elements may have used any of our builds. Put on one zero, their energies agreed within 0.13 meV per atom in nine of ten, but about one magnetic run in fifty ended in another state."}, "notes": ["A learned potential took the relaxation's first steps, and DFT finished it. No distortion of lower symmetry was looked for, except any that an order of spins or orbitals brings, so the crystal may be unstable against one.", "The hull is built from a list of measured and predicted phases of these elements, in the same method. Most of those were relaxed by a learned potential and then loosely by DFT, which in a few left the potential's cell as it was.", "In our tests the cohesive energies of 22 transition metals missed by 0.4 eV per atom on average, and a compound carries its elements' errors in proportion.", "The states at the Fermi level are averaged over about 0.1 eV.", "The formation energy is relative to bcc Ba, fcc Cu, α-Ga and fcc Al.", "Our list of phases has no other structure of this formula, so none was compared."], "values": {"formation_energy_eV_per_atom": -0.105, "energy_above_hull_meV_per_atom": 88, "cohesive_energy_eV_per_atom": 3.49, "band_gap_eV": 0.0, "states_at_fermi_level_per_eV_per_atom": 0.46, "unenhanced_sommerfeld_coefficient_mJ_per_K2_per_mol_of_atoms": 1.08, "density_g_per_cm3": 6.2, "volume_Å3_per_atom": 20.14, "magnetic_order": "none", "dimensions_of_bonding": 3, "is_polar": false, "nearest_neighbours_Å": {"Cu–Al": 2.39, "Cu–Ga": 2.52, "Ba–Cu": 3.22}, "neighbours": {"Ba": "12 Cu (3 at 3.22, 6 at 3.49 and 3 at 3.62 Å), 1 Al at 3.59 Å, 3 Ga at 3.76 Å and 3 Ba at 3.97 Å", "Cu": "1 Al at 2.39 Å, 4 Cu (2 at 2.46 and 2 at 2.74 Å), 1 Ga at 2.52 Å and 4 Ba (1 at 3.22, 2 at 3.49 and 1 at 3.62 Å)", "Ga": "6 Cu at 2.52 Å and 6 Ba at 3.76 Å [icosahedron]", "Al": "6 Cu at 2.39 Å and 2 Ba at 3.59 Å"}, "lowest_mixture_of_other_formulas": [{"formula": "Cu10Al3", "space_group": "P6_3/m", "share_of_atoms": 0.3, "formation_energy_eV_per_atom": -0.188, "structure_is_by_analogy": true}, {"formula": "BaCuGa", "space_group": "P2_13", "share_of_atoms": 0.3, "formation_energy_eV_per_atom": -0.341, "structure_is_from": "Alexandria"}, {"formula": "BaCu3", "space_group": "R-3m", "share_of_atoms": 0.277, "formation_energy_eV_per_atom": -0.028, "structure_is_from": "Alexandria"}, {"formula": "BaCu2Al", "space_group": "R-3m", "share_of_atoms": 0.123, "formation_energy_eV_per_atom": -0.224, "structure_is_by_analogy": true}], "energy_above_that_mixture_meV_per_atom": 88}, "structure": {"cell": {"a": 6.384, "c": 17.125}, "sites": [["Ba", "6c", 0, 0, 0.2904], ["Cu", "18h", 0.1285, 0.8715, 0.1217], ["Ga", "3a", 0, 0, 0], ["Al", "3b", 0, 0, 0.5]], "relaxed_in": "r²SCAN", "before_relaxation": {"source": "a calculated one from the Alexandria database", "space_group": "R-3m", "cell": {"a": 6.455, "c": 17.29}, "sites": [["Ba", "6c", 0, 0, 0.2901], ["Cu", "18h", 0.1292, 0.8708, 0.1214], ["Ga", "3a", 0, 0, 0], ["Al", "3b", 0, 0, 0.5]]}}, "notes_on_the_results": {"notes": ["No lower state came from starting with parallel spins."]}, "run_times": {"relaxation_and_ground_state": ["The learned potential PET-MAD, first guess at the structure, which DFT may not use (10 atoms): 11 s on 4 vCPUs (Intel Xeon).", "r²SCAN single point, 5 runs (10 atoms): from 8 s (196 k-points, light settings) to 15 s (448 k-points) on 4 vCPUs (AMD EPYC), summing to 58 s.", "r²SCAN relaxation (10 atoms, 6×6×6 k-mesh, 5 steps): 9 s on 16 vCPUs (AMD EPYC).", "r²SCAN single point with band energies (10 atoms, 6×6×6 k-mesh, bands at 162 k-points): 17 s on 16 vCPUs (AMD EPYC).", "Together these used 12 vCPU-minutes."]}}